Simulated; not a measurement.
{"formula": "AgCd3Zr3F20", "space_group": "P6_3/m", "property": "electric field gradients and quadrupole couplings", "method": {"name": "r²SCAN", "program": "dft", "known_error": "In our tests on 74 crystals, none a known magnet or with a U, 83 quadrupole couplings lay typically 10% from the measured ones, but small ones can be far off, and in four salts with nearly degenerate d orbitals Fe's Mössbauer splittings were mostly 1.6 to 3 times too large."}, "notes": ["The gradients are for atoms at rest. Vzz is the tensor's principal value of largest size. A coupling is the size of eQVzz/h, for the isotope's tabulated quadrupole moment Q (Stone, IAEA, INDC(NDS)-0833, 2021). A site's number counts its element's sites in the structure's order.", "The gradients are those of the magnetic state, whose order, uneven filling of the orbitals or slight distortion can give a site a gradient or an asymmetry that the structure's symmetry forbids. Where it makes a site's atoms differ, the largest is given. An NQR line leaves out the hyperfine field of that order, which would split it.", "The remaining notes are on the crystal's structure and ground state.", "r²SCAN can choose the wrong magnetic order, or give one to a crystal that really has none."], "caution": "Some of these results are doubtful; see the notes after them.", "structure": {"cell": {"a": 10.575, "c": 8.386}, "sites": [["Ag", "2a", 0, 0, 0.25], ["Cd", "6h", 0.1637, 0.4339, 0.25], ["Zr", "6h", 0.4146, 0.2774, 0.25], ["F", "2b", 0, 0, 0], ["F", "2c", "1/3", "2/3", 0.25], ["F", "6h", 0.0356, 0.8013, 0.25], ["F", "6h", 0.0606, 0.5873, 0.25], ["F", "6h", 0.2797, 0.0551, 0.25], ["F", "6h", 0.5499, 0.1835, 0.25], ["F", "12i", 0.1443, 0.4246, 0.5118]], "relaxed_in": "r²SCAN", "starting_structure": "a measured one from the Crystallography Open Database"}, "values": {"sites": {"Ag": {"Vzz_1e21_V_per_m2": 25.0, "asymmetry": 0.0}, "Cd": {"Vzz_1e21_V_per_m2": 5.93, "asymmetry": 0.67}, "Zr": {"Vzz_1e21_V_per_m2": 3.27, "asymmetry": 0.25, "Vzz_axis": "at right angles to c (towards a neighbouring F)", "isotope": "91Zr", "quadrupole_coupling_size_MHz": 13.9, "highest_NQR_line_MHz": 4.12}, "F1": {"Vzz_1e21_V_per_m2": 25.5, "asymmetry": 0.0}, "F2": {"Vzz_1e21_V_per_m2": -6.34, "asymmetry": 0.0}, "F3": {"Vzz_1e21_V_per_m2": -4.51, "asymmetry": 0.93}, "F4": {"Vzz_1e21_V_per_m2": 5.49, "asymmetry": 0.23}, "F5": {"Vzz_1e21_V_per_m2": 6.94, "asymmetry": 0.07}, "F6": {"Vzz_1e21_V_per_m2": 9.35, "asymmetry": 0.59}, "F7": {"Vzz_1e21_V_per_m2": 6.68, "asymmetry": 0.04}}}, "ground_state": {"method": "r²SCAN", "program": "dft", "energy_above_hull_meV_per_atom": 14, "magnetic_order": "antiferromagnetic"}, "notes_on_the_results": {"notes": ["Where the asymmetry is near 1, Vzz's sign and axis say little.", "The remaining notes are on the crystal's structure and ground state.", "Without a U, the gap in r²SCAN of a compound with moments on an open d shell can be several times too narrow."]}, "run_times": {"this_property": ["r²SCAN single point with electric field gradients (54 atoms, 80 k-points, spin-polarised): 2.1 min on 16 vCPUs (AMD EPYC)."]}}